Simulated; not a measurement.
{"formula": "Ta2NbO7F", "space_group": "Cmmm", "property": "Seebeck coefficient against doping and temperature", "of": {"carriers": "holes"}, "method": {"name": "Boltzmann equation at a constant relaxation time, on HSE06's bands with spin–orbit coupling, as our own script fitted them to its levels and r²SCAN's", "program": "The DFT code and BoltzTraP2 26.3.1", "known_error": "In our only tests with gaps over 1 eV in r²SCAN, on three oxides and TiCoSb, whose gaps reach 2.2 eV, it fell short of all 14 measured coefficients, typically by a third."}, "notes": ["BoltzTraP2 interpolated the bands from 403 k-points that symmetry leaves distinct, and misses further points near the edges by about 1 meV.", "Each mass is that of one parabolic band with as many holes and the same conductivity or Seebeck coefficient.", "The values without an axis are for grains of all orientations side by side.", "While one sign of carrier conducts, the coefficient depends on how the relaxation time changes with energy, and not on its length. The second set of values has scattering in proportion to the density of states, which in doped crystals missed measurements by more, nearly always falling short, and sometimes had the wrong sign.", "Doping only moves the Fermi level in the static crystal's bands, which is crude at 10²¹ per cm³. Phonon drag and polarons are left out, and whether the crystal can be so doped or so heated isn't calculated.", "The remaining notes are on the crystal's structure and ground state.", "The gap in r²SCAN is typically 20 to 30% too narrow, by our tests."], "caution": "Some of these results are doubtful; see the notes after them.", "values": {"net_doping_per_cm3": [1e+18, 1e+19, 1e+20, 1e+21], "seebeck_coefficient_microvolt_per_K": {"300 K": [666, 468, 278, 107], "600 K": [750, 552, 354, 163], "900 K": [795, 597, 399, 206]}, "seebeck_coefficient_with_scattering_by_density_of_states_microvolt_per_K": {"300 K": [559, 363, 184, 84], "600 K": [697, 499, 306, 143], "900 K": [760, 562, 366, 183]}, "seebeck_coefficient_by_axis_microvolt_per_K": {"a": {"300 K": [651, 454, 264, 92], "600 K": [727, 529, 331, 137], "900 K": [774, 575, 377, 186]}, "b": {"300 K": [652, 454, 263, 80], "600 K": [726, 528, 331, 140], "900 K": [784, 586, 389, 203]}, "c": {"300 K": [680, 483, 292, 122], "600 K": [768, 569, 372, 179], "900 K": [807, 609, 411, 214]}}, "conductivity_over_relaxation_time_1e18_per_ohm_m_s": {"300 K": [0.014, 0.14, 1.4, 12], "600 K": [0.012, 0.12, 1.2, 11], "900 K": [0.011, 0.11, 1.1, 10]}, "conductivity_over_relaxation_time_by_axis_1e18_per_ohm_m_s": {"a": {"300 K": [0.015, 0.15, 1.5, 12], "600 K": [0.011, 0.11, 1.1, 9.3], "900 K": [0.0091, 0.091, 0.9, 8.1]}, "b": {"300 K": [0.0058, 0.058, 0.57, 4.5], "600 K": [0.0042, 0.042, 0.41, 3.5], "900 K": [0.0035, 0.035, 0.35, 3.2]}, "c": {"300 K": [0.021, 0.21, 2.1, 21], "600 K": [0.021, 0.21, 2.1, 20], "900 K": [0.02, 0.2, 2.0, 20]}}, "fermi_level_below_the_valence_band_top_eV": {"300 K": [-0.12, -0.06, 0.0, 0.09], "600 K": [-0.32, -0.2, -0.08, 0.07], "900 K": [-0.53, -0.35, -0.17, 0.03]}, "conductivity_mass_in_electron_masses": {"300 K": [2.0, 2.0, 2.1, 2.3], "600 K": [2.4, 2.4, 2.4, 2.5], "900 K": [2.6, 2.6, 2.6, 2.7]}, "seebeck_mass_in_electron_masses": {"300 K": [3.8, 3.8, 4.0, 3.9], "600 K": [3.6, 3.7, 3.6, 3.5], "900 K": [3.5, 3.5, 3.4, 3.4]}, "highest_power_factor_over_relaxation_time_1e10_W_per_m_K2_s": {"300 K": 16, "600 K": 30, "900 K": 44}, "doping_at_that_power_factor_per_cm3": {"300 K": 5e+20, "600 K": 9e+20, "900 K": 1e+21}, "seebeck_coefficient_at_that_power_factor_microvolt_per_K": {"300 K": 154, "600 K": 172, "900 K": 206}, "gap_of_these_bands_eV": 3.21}, "structure": {"cell": {"a": 6.445, "b": 10.713, "c": 3.842}, "sites": [["Ta", "4i", 0, 0.3019, 0], ["Nb", "2a", 0, 0, 0], ["O", "2d", 0, 0, 0.5], ["O", "4j", 0, 0.3147, 0.5], ["O", "8p", 0.1913, 0.1464, 0], ["F", "2b", 0.5, 0, 0]], "relaxed_in": "r²SCAN", "starting_structure": "a calculated one, made by putting other elements into a structure from the Materials Project or the Crystallography Open Database and relaxing it with the learned potential PET-OMat"}, "ground_state": {"method": "r²SCAN", "program": "dft", "energy_above_hull_meV_per_atom": 11, "magnetic_order": "none"}, "notes_on_the_results": {"notes": ["The bands are r²SCAN's, corrected by a fit to HSE06's own levels at 43 k-points. Near the edges the fit misses a point that is left out of it by about 4 meV, on average.", "The bands have a gap of 3.21 eV, against a gap of 2.27 eV in r²SCAN with spin–orbit coupling.", "Within 0.3 eV of their top, the valence bands have maxima at the zone-boundary point k = (0, 1, 0.5) (one valley), at a point near k = (0.33, 0, 0.5) (2 valleys, 0.04 eV lower), at a point near k = (0, 0.25, 0.5) (2 valleys, 0.22 eV lower) and at a point near k = (0.67, 0, 0.5) (2 valleys, 0.28 eV lower). Here k is in the reciprocal axes of the conventional cell. Valleys with a barrier of under 15 meV between them count as one.", "The highest power factor is sought among the dopings of 10¹⁷ to 10²¹ per cm³ that give the coefficient the carriers' own sign, and leave the Fermi level within 0.5 eV of the gap. At 900 K it is still rising at one of those limits."]}, "run_times": {"this_property": ["r²SCAN+SOC single point with band energies, 6 runs (11 atoms, 72 k-points): from 5 s (bands at 12 k-points) to 29 s (bands at 108 k-points) on 16 vCPUs, summing to 96 s.", "r²SCAN+SOC single point with band energies (11 atoms, 72 k-points, bands at 6 k-points): 16 s on 4 vCPUs (Intel Xeon).", "Gaussian-process model of a hybrid's correction to the bands, 3 runs: 2 s each on 4 vCPUs (Intel Xeon), summing to 6 s.", "HSE06+SOC single point with band energies, 2 runs (11 atoms, 45 k-points, light settings): 56 s (bands at 13 k-points) and 63 s (bands at 18 k-points) on 16 vCPUs (Intel Xeon).", "BoltzTraP2, band interpolation and Boltzmann transport (11 atoms, 9 bands, 403 irreducible k-points): 7 s on 4 vCPUs (Intel Xeon).", "BoltzTraP2, band interpolation and search for valleys (11 atoms, 9 bands, 403 irreducible k-points): 4 s on 4 vCPUs (Intel Xeon).", "Together these used 60 vCPU-minutes."]}}